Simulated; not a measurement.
{"formula": "Cu4SnP10", "space_group": "R3m", "property": "point defect", "of": {"defect": "O on P's site", "site": ["P", "9b", 0.1631, 0.8369, 0.832]}, "method": {"name": "HSE06 supercell at one k-point, with the atoms held where r²SCAN left them after a search in PBEsol, and corrected for its size", "program": "VASP 6.6.1, with our DFT code for the band gap and the permittivities, our DFT code for the step to the valence-band top, and pydefect 0.10.1 for the correction", "known_error": "Twenty donors' levels were 0.13 eV from measured ones on average, but the eight deeper than 0.1 eV were 0.3 off and the worst 1.2. Any check of this hybrid's levels against measurement, here or in the notes, used r²SCAN's step from the supercell's highest filled level to the valence-band top. None was repeated with the hybrid's own step, which is used here. That step is calculated in our DFT code, and is taken to be the same in VASP."}, "notes": ["Only the nearest neighbours are listed, so longer bonds may be left out."], "caution": "Some of these results are doubtful; see the notes after them.", "values": {"host_band_gap_eV": 1.04, "stable_charges": [1, -1], "further_charges_may_be_stable": true, "transition_levels": [{"charges": "+1/-1", "above_valence_band_eV": 0.99, "below_conduction_band_eV": 0.06}]}, "structure": {"cell": {"a": 7.276, "c": 17.762}, "sites": [["Cu", "3a", 0, 0, 0], ["Cu", "9b", 0.1632, 0.8368, 0.2067], ["Sn", "3a", 0, 0, 0.4279], ["P", "3a", 0, 0, 0.873], ["P", "9b", 0.1631, 0.8369, 0.832], ["P", "9b", 0.1647, 0.8353, 0.7092], ["P", "9b", 0.1713, 0.8287, 0.3326]], "relaxed_in": "r²SCAN", "starting_structure": "a calculated one from the Materials Project"}, "ground_state": {"method": "r²SCAN", "program": "our DFT code", "energy_above_hull_meV_per_atom": 0, "magnetic_order": "none"}, "notes_on_the_results": {"notes": ["Charges from +1 to −1 were calculated, in a supercell of 60 atoms whose images lie 10.3 Å apart. There, at one mean-value k-point, away from Γ, VASP relaxed 14 defect structures with PBEsol, and then, with r²SCAN, the best at each charge that the defect held. A relaxation stops, often at its first step in the second functional, once it is predicted to gain under 4 meV more in the first or 8 meV in the second, and that gain is counted. One that runs out of steps may have up to 50 meV left. The size correction (after Kumagai and Oba) uses a static permittivity of 15.1 to 16.4 by axis. Of three sites it is on the one that is lowest at a charge of +1, by 0.11 and 0.88 eV in PBEsol. Its other charges were started only there, and on another site its levels may differ. Of the four sites that P has, only three were calculated.", "VASP then ran HSE06 on three of the defect's structures and on the perfect cell, with the atoms held. Those are the states that were stable in r²SCAN or might become so, and the hybrid hasn't tested any other charge. The valence-band top is the perfect cell's highest level, moved by HSE06's own step from its k-point to the true top, and the gap of 1.0 eV is HSE06's by our DFT code. These values leave out spin–orbit coupling, which hardly changes the ground state's gap. The step from the perfect cell's highest filled level to the valence-band top is 0.20 eV, by two HSE06 runs in our DFT code on r²SCAN's structures: the perfect supercell at its one k-point, and the crystal's own cell on a k-mesh. Having only one k-point shifts that level, usually downwards through the exact exchange, and counting the step from it cancels that error.", "As the Fermi level rises through the gap, the defect's charge goes from +1 to −1. (+1/−1) lies 0.99 eV above the valence-band top and 0.06 eV below the conduction-band bottom. It takes more than one electron at once, but there the charge 0 lies 0.05 eV higher by a hydrogen-like estimate, so near that a negative U isn't shown.", "Counting from the valence-band top, the study from r²SCAN's energies, in the same gap, has (+1/−1) at 0.87 eV.", "At a charge of +1, it has 2 P at 1.70 Å, where P had 2 P at 2.18 Å and 2 Cu at 2.23 Å (of which 2 Cu are now 3.25 Å away), and lies 0.6 Å off the site, and 2 Cu atoms have moved 0.8 to 0.9 Å away from the defect's site. At a charge of −1, it has 1 P at 1.60 Å and 2 Cu at 2.08 Å, where P had 2 P at 2.18 Å and 2 Cu at 2.23 Å (of which 1 P is now 2.78 Å away), and lies 0.7 Å off the site.", "At a charge of −1, HSE06 leaves a force of 0.9 eV/Å, net of any in the perfect cell, on an atom, so that state might gain up to some tenths of an eV by relaxing.", "The level (+1/−1) lies so near the conduction-band bottom that the charge −1 may not be stable.", "The remaining notes are on the crystal's structure and ground state.", "At its size, the gap in r²SCAN is typically 20 to 40% too narrow, by our tests, and can be under half the real one."]}, "run_times": {"this_property": ["Our DFT code, r²SCAN single point (15 atoms, 50 k-points): 9 s on 4 vCPUs (Intel Xeon Platinum 8488C).", "Our DFT code, HSE06 single point with band energies (15 atoms, 4×4×4 k-mesh, bands at 2 k-points): 75 s on 16 vCPUs (AMD EPYC).", "Our DFT code, r²SCAN single point with band energies (15 atoms, 4×4×4 k-mesh, bands at 4 k-points): 8 s on 4 vCPUs (AMD EPYC).", "Our DFT code, r²SCAN DFPT Γ-point phonons, permittivity and Born charges with their ground state (15 atoms, 108 k-points, 6×6×6 k-mesh for the density and further k-points of its own for the field's response): 2.6 min on 16 vCPUs (AMD EPYC).", "pydefect, finite-size charge corrections, 15 runs: 2 to 3 s each on 4 vCPUs, summing to 34 s.", "Our DFT code, HSE06 single point of the perfect supercell for the step to the valence-band top (60 atoms, 1 k-point): 28 s on 16 vCPUs (Intel Xeon).", "Our DFT code, HSE06 single point with band edges for the step to the valence-band top (15 atoms, 125 k-points): 35 s on 16 vCPUs (Intel Xeon).", "Its runs, timed or not, include those on the perfect crystal, and the semilocal search for the defect's structures."]}}